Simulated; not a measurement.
{"formula": "NbSeS", "space_group": "P-6m2", "property": "plasma frequency and Fermi velocity", "method": {"name": "r²SCAN+rVV10", "program": "The DFT code and BoltzTraP2 26.3.1", "known_error": "In our tests on 28 metals, its plasma frequencies missed the measured ones by 13% in the median and were mostly too high, most of all in the magnets Fe and FeSn, at 1.7 and 2.6 times the measured."}, "notes": ["BoltzTraP2 interpolated the bands from 375 irreducible k-points. The sums over the Fermi surface are at 300 K, without spin–orbit coupling. The plasma frequency is Drude's, unscreened. All electrons are taken to have one mean free path λ, which isn't calculated. Correlations that make electrons heavier are left out.", "These are the figures of the magnetic order that is given, and can change much with that order.", "The remaining notes are on the crystal's structure and ground state.", "r²SCAN+rVV10 can give a metal moments that are too large, or that the real one lacks, and can choose the wrong order."], "caution": "The crystal's structure or ground state is in some doubt; see the notes after the results.", "values": {"plasma_frequency_eV": 1.78, "rms_fermi_velocity_1e5_m_per_s": 2.16, "resistivity_times_mean_free_path_1e-16_ohm_m2": 42.4, "lowest_plasma_frequency_eV": 1.48, "highest_plasma_frequency_eV": 1.91, "resistivity_times_mean_free_path_along_best_axis_1e-16_ohm_m2": 35.9, "resistivity_times_mean_free_path_along_worst_axis_1e-16_ohm_m2": 66.7, "spin_polarisation_of_current_percent": 35}, "structure": {"cell": {"a": 3.408, "c": 12.448}, "sites": [["Nb", "1a", 0, 0, 0], ["Nb", "1b", 0, 0, 0.5], ["Se", "2h", "1/3", "2/3", 0.1356], ["S", "2i", "2/3", "1/3", 0.3766]], "relaxed_in": "r²SCAN+rVV10", "starting_structure": "a calculated one from the Open Quantum Materials Database"}, "ground_state": {"method": "r²SCAN+rVV10", "program": "dft", "energy_above_hull_meV_per_atom": 19, "magnetic_order": "ferromagnetic", "kind_of_order_is_decided_in_this_method": false}, "notes_on_the_results": {"notes": ["The plasma frequency is 1.91 eV in the ab plane and 1.48 along c, with a root mean square of 1.78.", "The resistivity times λ is 35.9 × 10⁻¹⁶ Ω m² in the ab plane and 66.7 along c, with a harmonic mean of 42.4.", "The mean plasma frequency is 1.46 eV for the majority spin and 1.02 eV for the minority spin, which add in squares. In these sums the two spins have 0.10 and 0.44 states per eV and atom, with root-mean-square velocities of 4.16 and 1.36 × 10⁵ m/s. With one relaxation time, the current's spin polarisation is 35%, in favour of the majority spin.", "The remaining notes are on the crystal's structure and ground state.", "Another structure of this formula, one from the Materials Project in space group P-3m1, lies 7 meV per atom below the crystal.", "The magnetic order is undecided, since the lowest states are too close to rank with confidence."]}, "run_times": {"this_property": ["r²SCAN+rVV10 single point with band energies, 5 runs (6 atoms, 1,024 k-points, spin-polarised): from 11 s (bands at 160 k-points) to 27 s (bands at 375 k-points) on 16 vCPUs, summing to 1.9 min.", "BoltzTraP2, band interpolation and Boltzmann transport, 3 runs (6 atoms, 6 bands): from 3 s (160 irreducible k-points) to 5 s (375 irreducible k-points) on 4 vCPUs (AMD EPYC), summing to 12 s.", "Together these used 31 vCPU-minutes."]}}